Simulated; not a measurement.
{"film": "amorphous In–Ga–Zn oxide (In:Ga:Zn = 3:1:1)", "defect": "one H in an oxygen vacancy", "method": "Plane-wave PAW DFT in VASP 6.6.1, with the potentials In_d, Ga_d_GW, Zn, O and H, at 450 eV, in a periodic amorphous cell of about 72 metal atoms, made self-consistent at the one k-point (¼, ¼, ¼). Each run begins with a rough one in PBEsol, which in a charged cell gives a BRMIX warning, as it starts from neutral atoms. Every run is a single point at a structure that r²SCAN relaxed in our DFT code, in a cell that a learned potential had quenched. A defect's structure is a minimum from a search about one site. It needn't be the lowest there, nor its charge the stable one. The cell has one defect for about 100 O, and a uniform background cancels any charge. Its O are matched to the perfect film's by the least movement, which also names any vacant site, and a distance from the defect is from the nearest of that site and its H. r²SCAN and LAK are meta-GGAs, and HSE06 is a screened hybrid. A quadrupole coupling, as NMR sees it, is C_Q = eQV_zz/h, where V_zz is the largest principal value in size of the electric field gradient at the nucleus, with the atoms at rest and no spin. η is that tensor's asymmetry, from 0 to 1, and near 1 the sign of C_Q means little. Q is 2.85783 for ²H, −25.58 for ¹⁷O, 772 for ¹¹⁵In, 107 for ⁷¹Ga and 122 for ⁶⁷Zn, in mb (Pyykkö, Mol. Phys. 116, 1328, 2018), the last good to 8%. The cores are frozen, so their polarisation is left out. The atoms described are any H, any hydroxyl's O, the nearest metal to any H on metal and, where electrons are trapped, the nearby metal or pair of metals whose spheres gain most s electrons in r²SCAN. Beside an H, those must also match the metals that hold the electrons in our DFT code. If that leaves no O or no metal, the most changed one is added, which is that within 4 Å whose 1s level the defect moves most, up or down. In, Ga and Zn count as bonded to O within 2.65, 2.35 and 2.5 Å, and to H within 2.45, 2.2 and 2.25, and H to O within 1.3.", "film's_making": "The film is modelled by 8 cubic, periodic and stoichiometric cells of 168 atoms, with no surface and no hydrogen of their own. A learned potential cooled each from a melt, at 10 K/ps from 1,900 to 700 K, at no pressure. r²SCAN relaxed the cells to zero pressure, though a cube keeps a shear stress of about 1 GPa, and aged them: it put a vacancy (neutral, and +2) or a proton at each O, or a hydride beside each metal atom, relaxed, undid that and relaxed again, and kept any form that was over 0.04 eV lower with no O–O or metal–metal bond. A wider search can still find lower ones. A sputtered or ALD film isn't made so, and its structure may differ.", "known_errors": "Against PySCF's r²SCAN with all electrons in 11 small molecules, the gradients at In, Ga and Zn were on average 10 to 12% too small with the usual potentials, and 2 to 4% with semicore ones, which free the next s and p shells. With either they were about 4% too small at O, and 3% too large at H. In four cells of amorphous InGaZnO₄, semicore potentials raised In's by 10%, Ga's by 9% and Zn's by 4%. No value here is corrected for that. In five defects' cells with the usual potentials, a cutoff of 600 eV or four k-points moved an element's in r²SCAN by under 1% on average. No larger cell was tried, and no second code has repeated a film.", "lab_check": "Against seven measured couplings of Zn, Ga and O in crystalline oxides and hydroxides, r²SCAN's median miss was 20%, which misses our bar of 15%, LAK's 20% and HSE06's 18%. r²SCAN's were 20 to 26% too small at three Ga, 43% at the one Zn, and up to 17% too large at three O. With semicore potentials, which we tried afterwards, its median miss was 18%. We found none at In or H, or in a film.", "series": "Quadrupole couplings: single H atoms in oxygen vacancies in amorphous In–Ga–Zn oxide (In:Ga:Zn = 3:1:1)", "cell": {"name": "cell 6, site 71, from a later search", "atoms_with_no_defect": "In42 Ga14 Zn14 O98", "side_Å": 13.04, "film's_density_g/cm³": 6.27}, "charge": "−1", "hydrogen_is": "H on metal", "metals_about_the_vacant_site_in_the_perfect_film": "In2GaZn", "atoms_within_4_Å_of_the_defect_or_described_below,_by_their_numbers_in_this_cell,_xyz_in_Å": "the vacant site: -1.21 0.22 0.03; H 167: 0.00 0.00 0.00; Zn 63: -0.52 -1.41 -0.99; In 0: 0.68 1.77 0.36; Ga 42: -3.20 0.44 -0.64; O 72: -2.08 -0.14 -2.01; In 27: -2.58 -0.65 1.62; O 94: 0.55 -0.34 -2.51; O 120: -2.04 -2.35 0.13; O 140: -0.28 1.57 2.19; O 146: 2.32 -0.41 1.50; O 110: -0.38 2.67 -1.20; In 23: 0.76 -0.18 2.81; O 144: 0.77 -2.84 -0.06; O 139: -0.81 -1.53 2.46; O 99: 2.46 1.74 -0.69; In 21: -0.79 1.31 -2.91; O 100: -3.40 2.21 -1.40; In 32: 2.45 0.57 -2.44; O 133: -3.36 0.99 2.82; Zn 69: -2.00 2.21 2.97; In 41: 2.82 -2.31 0.68; In 24: -2.22 3.74 -0.57; O 119: 3.42 -1.04 -1.04; O 74: -2.64 3.41 1.49; O 112: -4.95 -0.06 -0.78; In 5: 3.76 0.69 0.47; O 124: -1.01 -2.61 -2.81; Zn 61: -2.69 -1.58 -3.20; In 6: -0.72 -3.76 1.16", "about_this_form": ["In r²SCAN this form's highest filled level lies over the conduction edge or within 0.3 eV of it, so in a larger cell the band may take its electrons.", "Its H is bonded as at charge +1, and metals nearby trap the two further electrons. Except in Ga-rich films with no In, such forms nearly always lie over their site's form at +1 in HSE06, even with the Fermi level at the conduction edge."], "nuclei": [{"nucleus": "²H of atom 167", "is": "an H on metal", "neighbours_(and_how_many_O_each_metal_has)": "Zn at 1.80 Å (5 O), In at 1.93 Å (4 O); nearest O at 2.59 and 2.71 Å", "C_Q_MHz": {"r²SCAN": 0.056, "LAK": 0.058, "HSE06": 0.059}, "η": {"r²SCAN": 0.13, "LAK": 0.14, "HSE06": 0.12}}, {"nucleus": "¹⁷O of atom 112", "is": "the most changed O within 4 Å", "neighbours_(and_how_many_O_each_metal_has)": "Ga at 1.80 Å (4 O), Ga at 1.82 Å (3 O)", "from_the_defect_Å": 3.84, "in_the_perfect_film": "Ga at 1.82 Å (4 O), Ga at 1.89 Å (4 O), In at 2.30 Å (6 O)", "moved_from_there_Å": 1.21, "in_the_perfect_film_in_r²SCAN": {"C_Q_MHz": 5.22, "η": 0.65}, "C_Q_MHz": {"r²SCAN": 4.34, "LAK": 4.08, "HSE06": 4.61}, "η": {"r²SCAN": 0.8, "LAK": 0.77, "HSE06": 0.79}}, {"nucleus": "⁶⁷Zn of atom 63", "is": "the nearest metal to an H on metal", "neighbours": "O at 2.11, 2.14, 2.15, 2.23 and 2.26 Å; H at 1.80 Å; nearest metal Zn at 3.10 Å", "from_the_defect_Å": 1.8, "in_the_perfect_film": "O at 2.03, 2.06, 2.09, 2.12 and 2.22 Å; nearest metal In at 3.07 Å", "moved_from_there_Å": 0.11, "in_the_perfect_film_in_r²SCAN": {"C_Q_MHz": 16.2, "η": 0.27}, "C_Q_MHz": {"r²SCAN": -7.9, "LAK": -8.0, "HSE06": -8.0}, "η": {"r²SCAN": 0.66, "LAK": 0.67, "HSE06": 0.64}}, {"nucleus": "¹¹⁵In of atom 27", "is": "a metal with a share of the trapped electrons", "neighbours": "O at 2.14, 2.15, 2.18 and 2.32 Å; nearest metal Ga at 2.59 Å", "from_the_defect_Å": 2.27, "in_the_perfect_film": "O at 2.07, 2.13, 2.14, 2.17, 2.30 and 2.34 Å; nearest metal Ga at 2.86 Å", "moved_from_there_Å": 0.18, "s_electrons_gained_in_r²SCAN": 0.15, "in_the_perfect_film_in_r²SCAN": {"C_Q_MHz": -233, "η": 0.39}, "C_Q_MHz": {"r²SCAN": 353, "LAK": 353, "HSE06": 374}, "η": {"r²SCAN": 0.75, "LAK": 0.81, "HSE06": 0.78}}, {"nucleus": "⁷¹Ga of atom 42", "is": "a metal with a share of the trapped electrons", "neighbours": "O at 1.82, 1.87 and 1.94 Å; nearest metal In at 2.59 Å", "from_the_defect_Å": 2.11, "in_the_perfect_film": "O at 1.82, 1.83, 1.85 and 1.86 Å; nearest metal In at 2.86 Å", "moved_from_there_Å": 0.48, "s_electrons_gained_in_r²SCAN": 0.08, "in_the_perfect_film_in_r²SCAN": {"C_Q_MHz": 18.3, "η": 0.67}, "C_Q_MHz": {"r²SCAN": 26.4, "LAK": 27.2, "HSE06": 27.4}, "η": {"r²SCAN": 0.18, "LAK": 0.18, "HSE06": 0.2}}], "other_atoms_within_4_Å": {"columns": "the atom (and its neighbours), its distance from the defect in Å, C_Q in MHz in the perfect film in r²SCAN, the same here in r²SCAN, LAK and HSE06, and η here in r²SCAN", "rows": ["In 0 (4 O and 1 H, was 5 O) 1.93 -353 -216 -214 -229 0.50", "O 72 (InGaZn2, was InGaZn) 2.25 2.95 3.11 2.90 3.18 0.49", "O 94 (In3Zn) 2.59 -1.81 2.22 2.01 2.39 0.88", "O 120 (In3Zn) 2.70 2.20 -2.54 -2.43 -2.77 0.24", "O 140 (In3Zn) 2.71 3.90 3.06 2.90 3.16 0.46", "O 146 (In3) 2.79 4.10 5.56 5.20 5.81 0.66", "O 110 (In4) 2.86 2.27 1.80 1.83 1.80 0.21", "In 23 (5 O) 2.91 110 -104 -103 -110 0.19", "O 144 (In3Zn) 2.95 2.53 -2.03 -1.91 -2.16 0.97", "O 139 (In4) 3.00 2.66 2.84 2.54 3.06 0.30", "O 99 (In3) 3.09 3.77 3.51 3.23 3.70 0.46", "In 21 (5 O) 3.17 326 268 264 284 0.58", "O 100 (InGa2) 3.28 5.00 5.22 4.88 5.39 0.61", "In 32 (6 O) 3.51 166 236 236 247 0.72", "O 133 (In2Zn) 3.60 4.17 2.52 -2.14 2.65 0.94", "Zn 69 (4 O) 3.63 -26.2 -29.2 -29.2 -30.8 0.50", "In 41 (6 O) 3.71 -97 -94 -93 -99 0.67", "In 24 (6 O) 3.71 278 212 211 223 0.10", "O 119 (In4) 3.72 3.78 3.92 3.55 4.23 0.42", "O 74 (In2Zn2) 3.79 3.17 3.66 3.51 3.80 0.24", "In 5 (5 O) 3.85 -302 -311 -307 -328 0.28", "O 124 (InGaZn2) 3.97 2.95 2.83 2.64 2.99 0.16", "Zn 61 (4 O) 3.98 -5.8 8.2 8.5 8.5 0.24", "In 6 (6 O) 4.00 -252 -277 -275 -292 0.97"]}, "run_times": ["r²SCAN ground state, with core levels and field gradients, in VASP, 2 runs (168 atoms): 578 to 889 s each on 16 vCPUs (AMD EPYC, Intel Xeon).", "LAK ground state, with core levels and field gradients, in VASP (168 atoms): 697 s on 16 vCPUs (AMD EPYC).", "HSE06 ground state, with core levels and field gradients, in VASP (168 atoms): 2,941 s on 16 vCPUs (AMD EPYC)."]}